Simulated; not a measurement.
{"series": "Scattering at the faces of Rh (fcc), with half of a further layer, as a strip between two straight steps", "what_changes": "the face", "about": "These values are gathered from the members' own records, and the series may have further members that aren't given here. A pair of members is compared in the methods that have both. The methods disagree on it if two put it in opposite orders, each by more than any stated margin, and it's otherwise too close to tell if one is within that margin. Signs are counted likewise. A percentage is null where the mean size is within the margin. Agreement between methods doesn't show that they're right.", "quantities": [{"quantity": "drift_lost", "methods_and_checks": ["Plane-wave PAW DFT in the DFT code gave the probabilities with which the face reflects each Bloch state at the Fermi level of a half-infinite crystal into each other one. Boltzmann's equation then gave what that costs a current along the face, with the crystal's own band velocities and one mean free path for all states. Nothing is fitted. Structures were relaxed in r²SCAN (with rVV10 under a sheet), in cells about 1 nm wide, but for steps and ordered layers. A learned potential first relaxed any defects and roughness, and annealed or melted any cover that was laid at random, which may have ordered. All methods share those structures. Faces and their endings were chosen by their geometry, and not by their energies. drift_lost is 0 for a face that keeps every electron's velocity along it, and 1 for a diffuse one, and it passes 1 where electrons are turned back. One minus it is the specularity that gives a thick film the same resistivity under Fuchs' boundary condition on this crystal's own Fermi surface. That isn't the one that the free-electron formula would fit, nor the share that keeps its wavevector. The added resistivity times the thickness is for one such face on a film that is much thicker than the mean free path, and doesn't depend on that path. Both are means over the current's directions in the face, unless one is named. A point defect's cross-section is the rise in drift_lost over the flat bare face's, times the area for each defect. The atoms are frozen. Left out are roughness on scales beyond the cell, any conduction by surface states or by a covering layer itself, collisions while an electron lingers at the face, and a thin film's own quantised bands. This method missed its lab check. The main method differed from 14 measured rises in resistivity of thin single-crystal films, of 6 elemental metals, by a factor of 1.8 on average (all too low), with a guessed roughness or cover and the other face diffuse. In the one magnet it was over fourfold too low. It differed from 12 measured effects of covering or roughening a face by a factor of 2.0 on average, and on differences between one metal's covers did hardly better than predicting none. Nearly all of those measurements are from one laboratory. No compound has a firm check. Earlier calculations of scattering at faces missed too. For adsorbates in eight small cells, a cutoff of 570 eV, a thicker slab and a denser self-consistent mesh each moved drift_lost by at most 1.5%, four times the summed k-points by at most 3% (but one bare face's by 7%), and a deeper and finer relaxation by at most 6%. Cells 1.5 times as wide moved it by at most 3% for four rough faces and by +13% for an oxidised one, and raised four lone adsorbates' cross-sections by 0 to 23%. A smearing of 0.2 eV can itself change a face's reflections. Quantum wave packets, in tight-binding models fitted to DFT, were run on wide unrelaxed films 4 to 10 nm thick, with a lifetime of 15 fs. Their rise over the bulk's resistivity was the following multiple of this model's for the same finite film: 1.07 to 1.4 for rough Cu(111) and Cu(100), 1.4 to 1.6 for rough Rh(111), 1.6 to 2.4 for rough Mo(100), 0.8 to 0.9 for flat Cu(111), 1.2 to 1.3 for flat Rh(111), and 1.6 to 1.9 for flat Mo(100). On flat Cu(100) they gave a rise of 2 to 4%, where this model gives under 0.5%."], "members": [{"member": "Rh(111)", "note": "A whole layer of the conductor is 2.19 Å thick. Its steps are about 14.0 Å apart.", "r²SCAN": 0.82, "PBEsol": 0.808, "LAK": 0.842}, {"member": "Rh(100)", "note": "A whole layer of the conductor is 1.9 Å thick. Its steps are about 13.4 Å apart.", "r²SCAN": 0.628, "PBEsol": 0.609, "LAK": 0.647}, {"member": "Rh(110)", "note": "A whole layer of the conductor is 1.34 Å thick. Its steps are about 15.2 Å apart.", "r²SCAN": 0.727, "PBEsol": 0.71, "LAK": 0.755}], "agreement": {"margin": 0.02, "all methods": {"on_each_member's_sign": {"agree": 3, "disagree": 0}, "on_each_pair's_order": {"agree": 3, "disagree": 0}}, "PBEsol against r²SCAN": {"on_each_member's_sign": {"agree": 3, "disagree": 0}, "on_each_pair's_order": {"agree": 3, "disagree": 0}, "mean_difference": -0.016, "mean_absolute_difference_as_percent_of_the_mean_size": 2.2, "mean_absolute_difference_in_changes_between_members_as_percent_of_their_mean_size": 3.6}, "LAK against r²SCAN": {"on_each_member's_sign": {"agree": 3, "disagree": 0}, "on_each_pair's_order": {"agree": 3, "disagree": 0}, "mean_difference": 0.023, "mean_absolute_difference_as_percent_of_the_mean_size": 3.2, "mean_absolute_difference_in_changes_between_members_as_percent_of_their_mean_size": 4.7}}}, {"quantity": "one face's added resistivity times the film's thickness, in µΩ cm nm", "methods_and_checks": ["Plane-wave PAW DFT in the DFT code gave the probabilities with which the face reflects each Bloch state at the Fermi level of a half-infinite crystal into each other one. Boltzmann's equation then gave what that costs a current along the face, with the crystal's own band velocities and one mean free path for all states. Nothing is fitted. Structures were relaxed in r²SCAN (with rVV10 under a sheet), in cells about 1 nm wide, but for steps and ordered layers. A learned potential first relaxed any defects and roughness, and annealed or melted any cover that was laid at random, which may have ordered. All methods share those structures. Faces and their endings were chosen by their geometry, and not by their energies. drift_lost is 0 for a face that keeps every electron's velocity along it, and 1 for a diffuse one, and it passes 1 where electrons are turned back. One minus it is the specularity that gives a thick film the same resistivity under Fuchs' boundary condition on this crystal's own Fermi surface. That isn't the one that the free-electron formula would fit, nor the share that keeps its wavevector. The added resistivity times the thickness is for one such face on a film that is much thicker than the mean free path, and doesn't depend on that path. Both are means over the current's directions in the face, unless one is named. A point defect's cross-section is the rise in drift_lost over the flat bare face's, times the area for each defect. The atoms are frozen. Left out are roughness on scales beyond the cell, any conduction by surface states or by a covering layer itself, collisions while an electron lingers at the face, and a thin film's own quantised bands. This method missed its lab check. The main method differed from 14 measured rises in resistivity of thin single-crystal films, of 6 elemental metals, by a factor of 1.8 on average (all too low), with a guessed roughness or cover and the other face diffuse. In the one magnet it was over fourfold too low. It differed from 12 measured effects of covering or roughening a face by a factor of 2.0 on average, and on differences between one metal's covers did hardly better than predicting none. Nearly all of those measurements are from one laboratory. No compound has a firm check. Earlier calculations of scattering at faces missed too. For adsorbates in eight small cells, a cutoff of 570 eV, a thicker slab and a denser self-consistent mesh each moved drift_lost by at most 1.5%, four times the summed k-points by at most 3% (but one bare face's by 7%), and a deeper and finer relaxation by at most 6%. Cells 1.5 times as wide moved it by at most 3% for four rough faces and by +13% for an oxidised one, and raised four lone adsorbates' cross-sections by 0 to 23%. A smearing of 0.2 eV can itself change a face's reflections. Quantum wave packets, in tight-binding models fitted to DFT, were run on wide unrelaxed films 4 to 10 nm thick, with a lifetime of 15 fs. Their rise over the bulk's resistivity was the following multiple of this model's for the same finite film: 1.07 to 1.4 for rough Cu(111) and Cu(100), 1.4 to 1.6 for rough Rh(111), 1.6 to 2.4 for rough Mo(100), 0.8 to 0.9 for flat Cu(111), 1.2 to 1.3 for flat Rh(111), and 1.6 to 1.9 for flat Mo(100). On flat Cu(100) they gave a rise of 2 to 4%, where this model gives under 0.5%."], "members": [{"member": "Rh(111)", "note": "A whole layer of the conductor is 2.19 Å thick. Its steps are about 14.0 Å apart.", "r²SCAN": 4.25, "PBEsol": 4.22, "LAK": 4.36}, {"member": "Rh(100)", "note": "A whole layer of the conductor is 1.9 Å thick. Its steps are about 13.4 Å apart.", "r²SCAN": 4.18, "PBEsol": 4.08, "LAK": 4.27}, {"member": "Rh(110)", "note": "A whole layer of the conductor is 1.34 Å thick. Its steps are about 15.2 Å apart.", "r²SCAN": 4.34, "PBEsol": 4.26, "LAK": 4.49}], "agreement": {"margin": 0.3, "all methods": {"on_each_member's_sign": {"agree": 3, "disagree": 0}, "on_each_pair's_order": {"agree": 0, "disagree": 0, "too_close_to_tell": 3}}, "PBEsol against r²SCAN": {"on_each_member's_sign": {"agree": 3, "disagree": 0}, "on_each_pair's_order": {"agree": 0, "disagree": 0, "too_close_to_tell": 3}, "mean_difference": -0.07, "mean_absolute_difference_as_percent_of_the_mean_size": 1.6, "mean_absolute_difference_in_changes_between_members_as_percent_of_their_mean_size": null}, "LAK against r²SCAN": {"on_each_member's_sign": {"agree": 3, "disagree": 0}, "on_each_pair's_order": {"agree": 0, "disagree": 0, "too_close_to_tell": 3}, "mean_difference": 0.117, "mean_absolute_difference_as_percent_of_the_mean_size": 2.7, "mean_absolute_difference_in_changes_between_members_as_percent_of_their_mean_size": null}}}]}